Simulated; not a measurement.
{"material": "amorphous SiO₂/largely crystalline HfO₂ with an oxide layer of 75% Sc and 25% Bi", "family": "dipole layers between amorphous silica and largely crystalline hafnia", "design": {"dopant": "Bi", "codopant": "Sc", "share": 75}, "added_cations_1e14_per_cm2": {"Bi": 1.81, "Sc": 5.44}, "method": "Learned potentials made this structure. NEP89 quenched the two films, and PET-MAD relaxed them, and then, with every mass set to 25 u, melted the middle of the stack at 5000 K, held it at 3200 K for 4.5 ps, cooled it to 1400 K in 9 ps and then to 100 K, and relaxed it. r²SCAN at 500 eV (PAW, Γ point, dipole correction) then relaxed it for up to 12 steps, towards 0.12 eV/Å. Atoms tagged 0 stayed where the potentials put them, and those tagged 2 moved as one body. The undoped stacks' and crystalline oxides' values were calculated beforehand in the DFT code, with the same PAW files. A threshold shift is the vacuum step of a blank, which is the same stack with a layer of HfO₂, less this stack's.", "check_against_measurements": "This method missed its check: for six elements, differences between mean shifts were 0.32 V off, where 0.25 was allowed and predicting no change gives 0.44. That supports a large change's direction, and not its size. The other quantities are unchecked. No measured shift was compared for Bi. Measured with Sc alone, in other stacks: −0.05 V for a whole film of its oxide, with fixed charge taken out (Adachi et al., ECS Transactions 11(4), 157, 2007).", "limits": "There is no silicon channel, gate metal or fixed charge, and the layer was put at the interface by hand. The potentials have no explicit long-range electrostatics. PET-MAD's energies favour large dipoles more than r²SCAN's do, so it probably exaggerates differences between layers. The slab's free faces can set its gap. The melt's height is fixed by an assumed volume for each oxide, which the added thickness mostly repeats.", "note": "This is one small glass. Its step scatters from glass to glass by 0.6 to 1.2 V, depending on the layer, so only the mean of many is a prediction. A state's shares are as the DFT code divides it among the atoms, and another division would give other shares.", "zero_of_the_shifts": "The blank only adds HfO₂ to HfO₂, which should shift nothing, yet its vacuum step lies 0.26 ± 0.05 V from that of the stack with no layer, for an unknown cause. So the zero of these shifts is unsure by about that much, and those from the blank were mostly more negative than the measured ones.", "threshold_shift_of_all_cells_V": {"mean": -0.292, "standard_error": 0.066, "cells": 126, "mean_from_the_stack_with_no_layer": -0.022}, "r2SCAN": {"vacuum_step_hafnia_less_silica_eV": -0.719, "slab_gap_eV": 3.955, "highest_filled_state_shares": {"Si": 0.01, "O": 0.93, "Hf": 0.02, "Sc": 0.03, "Bi": 0.01}, "lowest_empty_state_shares": {"Si": 0.01, "O": 0.4, "Hf": 0.11, "Sc": 0.11, "Bi": 0.38}, "threshold_shift_V": -1.363, "largest_force_left_eV_per_angstrom": 0.103, "dopants": {"Bi": {"effective_coordination_number": 3.69, "oxygen_bond_angstrom": 2.223, "share_of_its_oxygens_on_Si": 0.0, "share_of_its_oxygens_on_Hf": 1.0}, "Sc": {"effective_coordination_number": 4.84, "oxygen_bond_angstrom": 2.079, "share_of_its_oxygens_on_Si": 0.29, "share_of_its_oxygens_on_Hf": 0.79}}, "Si_O_Si_bridges": 42, "oxygens_on_one_Si": 12, "O_O_bonds": 0}, "structure_from_the_learned_potentials": {"cell_angstrom": [10.5, 10.5, 29.0], "elements": "Si Si Si O O Si O Si O O O O O Si O Si O Si O O O Si O O Si O O O O O Si Si Si O Si Si O Si O O O O Si O Si O O O O O Si Si O O O Si Si O O O Si O O Si O O O O O O O O Hf O O O Hf O O O O O O O O O O O Hf Hf O O O O Hf O Hf Hf Hf Hf Hf O O O O Hf O Hf O Hf Hf O O O O Hf O O Hf O Hf Hf Hf O O Hf Hf O Hf Hf O O O O Hf O O O O O O O O O O Sc O Sc O Bi O O Sc O O O Sc O Sc Sc O Bi O O", "tags": "10000010011110101010001000001111110011000001101000111111111011110110100012221221221222211111122111212121121212221121112221122111221221211122122111111111111111111111", "positions_angstrom": [[4.918, 5.146, 11.711], [4.351, 6.326, 8.989], [2.448, 8.462, 8.14], [2.838, 4.144, 6.3], [7.627, 9.33, 5.442], [5.653, 1.527, 7.889], [5.032, 0.861, 9.177], [7.677, 0.293, 6.137], [6.146, 0.677, 6.57], [5.02, 1.121, 19.848], [4.216, 5.622, 13.096], [4.153, 6.123, 10.606], [3.546, 1.752, 12.912], [7.079, 5.138, 6.242], [7.267, 9.787, 10.782], [1.261, 4.443, 6.55], [0.34, 6.199, 10.241], [0.442, 7.311, 6.491], [5.906, 1.37, 11.694], [1.574, 8.473, 6.757], [0.241, 3.421, 5.749], [9.214, 2.897, 6.065], [0.968, 4.369, 13.086], [8.537, 1.519, 5.406], [8.112, 7.9, 6.072], [5.745, 7.101, 8.831], [7.882, 7.853, 7.693], [10.353, 6.924, 7.942], [1.98, 4.263, 10.749], [1.062, 1.892, 12.155], [0.075, 7.587, 9.418], [8.876, 10.006, 10.637], [7.513, 6.463, 11.705], [10.207, 3.676, 10.61], [7.291, 6.694, 8.682], [4.309, 4.074, 6.978], [4.67, 9.584, 10.924], [6.381, 8.375, 13.719], [3.362, 9.729, 8.488], [4.557, 2.524, 7.291], [8.149, 4.062, 5.681], [8.451, 0.153, 7.554], [8.473, 1.536, 8.423], [9.514, 8.709, 9.865], [3.879, 10.465, 9.814], [7.405, 5.312, 7.834], [1.48, 8.38, 9.43], [3.285, 7.091, 8.054], [7.002, 2.208, 8.493], [9.685, 7.836, 5.638], [5.978, 10.265, 11.629], [0.89, 3.442, 11.774], [7.952, 6.622, 10.141], [4.624, 3.589, 11.467], [9.468, 0.446, 15.8], [0.205, 9.996, 16.145], [4.977, 2.404, 12.522], [9.064, 0.932, 9.849], [2.654, 10.301, 18.59], [4.376, 4.826, 8.413], [2.372, 0.909, 12.163], [6.554, 5.164, 11.711], [2.709, 0.761, 10.564], [0.711, 4.672, 9.745], [0.984, 4.418, 8.169], [2.246, 10.028, 12.917], [5.667, 2.895, 13.878], [9.368, 2.627, 7.663], [6.456, 7.54, 12.342], [7.318, 6.586, 5.508], [1.026, 5.926, 5.912], [5.529, 4.662, 6.053], [1.032, 9.745, 19.532], [3.682, 6.423, 21.772], [6.17, 1.176, 23.531], [3.682, 9.922, 21.773], [6.51, 3.09, 19.41], [6.212, 6.423, 21.574], [0.965, 6.419, 21.595], [7.555, 1.337, 19.257], [6.169, 4.674, 23.528], [3.37, 1.169, 23.592], [10.056, 2.565, 17.791], [8.609, 8.17, 23.594], [0.924, 4.669, 23.551], [6.169, 8.179, 23.524], [8.939, 2.916, 21.779], [5.05, 4.698, 19.942], [6.426, 9.944, 19.458], [1.234, 6.654, 16.298], [2.183, 8.006, 19.627], [10.207, 4.664, 19.933], [4.778, 6.411, 17.973], [6.211, 9.93, 21.57], [2.221, 6.42, 23.174], [7.386, 7.073, 17.563], [0.989, 6.306, 19.488], [6.287, 6.601, 19.36], [10.057, 1.167, 22.074], [8.503, 1.367, 17.341], [7.462, 9.921, 23.159], [4.113, 1.55, 16.094], [0.966, 9.921, 21.593], [2.218, 4.562, 19.715], [10.282, 6.726, 17.783], [2.221, 2.918, 23.174], [7.43, 4.855, 18.998], [10.054, 4.667, 22.077], [5.014, 8.277, 19.889], [7.462, 6.42, 23.161], [2.221, 9.92, 23.175], [8.938, 9.918, 21.777], [7.516, 8.235, 19.805], [5.046, 3.014, 18.026], [6.214, 2.919, 21.571], [0.736, 2.994, 19.361], [2.299, 6.12, 17.864], [6.226, 4.929, 15.73], [7.462, 2.917, 23.16], [3.369, 8.17, 23.59], [4.8, 4.672, 22.055], [5.687, 2.806, 15.857], [3.688, 4.649, 18.344], [0.966, 2.914, 21.592], [3.685, 2.921, 21.775], [9.647, 8.31, 13.361], [3.939, 1.148, 18.016], [3.701, 4.302, 16.112], [4.799, 8.174, 22.053], [4.802, 1.172, 22.054], [5.173, 9.839, 17.742], [0.925, 8.171, 23.551], [8.608, 4.667, 23.592], [7.401, 3.055, 17.168], [10.055, 8.17, 22.076], [10.214, 8.143, 19.98], [0.168, 1.109, 19.963], [9.458, 9.85, 12.149], [0.926, 1.172, 23.551], [8.612, 1.166, 23.593], [7.812, 9.824, 17.76], [8.939, 6.419, 21.782], [3.368, 4.671, 23.589], [5.936, 9.85, 13.205], [6.78, 1.004, 15.998], [3.597, 8.211, 18.232], [2.638, 8.25, 16.476], [4.548, 5.969, 15.125], [7.802, 8.567, 14.508], [8.09, 5.153, 16.838], [1.592, 0.061, 15.615], [5.345, 7.946, 14.895], [6.572, 9.589, 16.212], [0.952, 7.658, 12.934], [0.015, 9.599, 17.735], [8.823, 6.649, 12.615], [8.93, 8.177, 18.362], [2.517, 6.614, 14.626], [2.044, 6.014, 12.776], [2.248, 8.927, 14.53], [0.123, 8.496, 15.295], [1.929, 3.017, 15.764], [2.386, 2.684, 17.999], [0.793, 4.763, 15.983]]}, "structure_after_r2SCAN": {"cell_angstrom": [10.5, 10.5, 29.0], "elements": "Si Si Si O O Si O Si O O O O O Si O Si O Si O O O Si O O Si O O O O O Si Si Si O Si Si O Si O O O O Si O Si O O O O O Si Si O O O Si Si O O O Si O O Si O O O O O O O O Hf O O O Hf O O O O O O O O O O O Hf Hf O O O O Hf O Hf Hf Hf Hf Hf O O O O Hf O Hf O Hf Hf O O O O Hf O O Hf O Hf Hf Hf O O Hf Hf O Hf Hf O O O O Hf O O O O O O O O O O Sc O Sc O Bi O O Sc O O O Sc O Sc Sc O Bi O O", "tags": "10000010011110101010001000001111110011000001101000111111111011110110100012221221221222211111122111212121121212221121112221122111221221211122122111111111111111111111", "positions_angstrom": [[4.813, 5.151, 11.713], [4.351, 6.326, 8.989], [2.448, 8.462, 8.14], [2.838, 4.144, 6.3], [7.627, 9.33, 5.442], [5.653, 1.527, 7.889], [5.043, 0.846, 9.166], [7.677, 0.293, 6.137], [6.146, 0.677, 6.57], [4.626, 1.148, 19.675], [4.101, 5.64, 13.084], [4.101, 6.147, 10.591], [3.462, 1.763, 12.846], [7.079, 5.138, 6.242], [7.213, 9.825, 10.712], [1.261, 4.443, 6.55], [0.326, 6.214, 10.236], [0.442, 7.311, 6.491], [5.848, 1.398, 11.668], [1.574, 8.473, 6.757], [0.241, 3.421, 5.749], [9.214, 2.897, 6.065], [0.938, 4.317, 13.094], [8.537, 1.519, 5.406], [8.112, 7.9, 6.072], [5.745, 7.101, 8.831], [7.882, 7.853, 7.693], [10.353, 6.924, 7.942], [1.934, 4.275, 10.755], [0.982, 1.876, 12.081], [0.063, 7.602, 9.415], [8.828, 10.015, 10.617], [7.434, 6.406, 11.681], [10.158, 3.704, 10.587], [7.291, 6.694, 8.682], [4.309, 4.074, 6.978], [4.62, 9.609, 10.93], [6.286, 8.34, 13.642], [3.362, 9.729, 8.488], [4.557, 2.524, 7.291], [8.149, 4.062, 5.681], [8.451, 0.153, 7.554], [8.473, 1.536, 8.423], [9.486, 8.713, 9.855], [3.862, 10.486, 9.799], [7.405, 5.312, 7.834], [1.469, 8.39, 9.422], [3.285, 7.091, 8.054], [7.002, 2.208, 8.493], [9.685, 7.836, 5.638], [5.946, 10.296, 11.6], [0.834, 3.436, 11.748], [7.936, 6.584, 10.139], [4.511, 3.607, 11.4], [9.127, 0.492, 15.638], [-0.127, 10.058, 15.983], [4.884, 2.432, 12.455], [9.067, 0.939, 9.842], [2.276, 10.339, 18.456], [4.376, 4.826, 8.413], [2.309, 0.919, 12.08], [6.45, 5.136, 11.694], [2.68, 0.815, 10.486], [0.684, 4.687, 9.738], [0.984, 4.418, 8.169], [2.191, 10.02, 12.791], [5.54, 2.967, 13.8], [9.368, 2.627, 7.663], [6.391, 7.54, 12.247], [7.318, 6.586, 5.508], [1.026, 5.926, 5.912], [5.529, 4.662, 6.053], [0.645, 9.786, 19.375], [3.278, 6.453, 21.598], [5.765, 1.206, 23.357], [3.278, 9.952, 21.6], [6.126, 3.078, 19.268], [5.807, 6.453, 21.4], [0.56, 6.449, 21.421], [7.176, 1.309, 19.131], [5.764, 4.704, 23.354], [2.966, 1.199, 23.418], [9.65, 2.65, 17.624], [8.205, 8.2, 23.42], [0.52, 4.699, 23.377], [5.765, 8.209, 23.35], [8.534, 2.946, 21.606], [4.648, 4.749, 19.758], [6.047, 9.96, 19.296], [0.946, 6.709, 16.174], [1.792, 8.056, 19.498], [9.825, 4.706, 19.749], [4.459, 6.417, 17.702], [5.807, 9.96, 21.396], [1.817, 6.45, 23.001], [7.091, 6.995, 17.462], [0.614, 6.351, 19.333], [5.922, 6.605, 19.182], [9.652, 1.198, 21.901], [8.151, 1.354, 17.221], [7.058, 9.951, 22.985], [3.793, 1.586, 15.923], [0.562, 9.951, 21.42], [1.825, 4.592, 19.525], [9.957, 6.773, 17.61], [1.816, 2.948, 23.0], [7.08, 4.847, 18.951], [9.649, 4.697, 21.903], [4.628, 8.274, 19.71], [7.058, 6.45, 22.988], [1.816, 9.95, 23.001], [8.534, 9.948, 21.604], [7.13, 8.262, 19.631], [4.658, 3.027, 17.894], [5.809, 2.949, 21.398], [0.347, 3.034, 19.177], [2.0, 6.233, 17.751], [5.995, 4.939, 15.68], [7.057, 2.947, 22.987], [2.965, 8.2, 23.417], [4.396, 4.702, 21.881], [5.376, 2.872, 15.766], [3.311, 4.663, 18.179], [0.562, 2.944, 21.418], [3.28, 2.951, 21.602], [9.482, 8.262, 13.296], [3.552, 1.175, 17.84], [3.421, 4.307, 15.96], [4.395, 8.204, 21.879], [4.397, 1.202, 21.881], [4.799, 9.877, 17.575], [0.521, 8.201, 23.378], [8.204, 4.697, 23.418], [7.027, 3.051, 17.153], [9.65, 8.2, 21.903], [9.818, 8.18, 19.804], [-0.235, 1.148, 19.776], [9.353, 9.844, 12.14], [0.521, 1.202, 23.378], [8.207, 1.196, 23.419], [7.426, 9.825, 17.574], [8.535, 6.45, 21.608], [2.964, 4.702, 23.416], [5.94, 9.857, 13.168], [6.467, 1.075, 15.872], [3.223, 8.241, 18.115], [2.343, 8.351, 16.341], [4.365, 6.045, 15.2], [7.683, 8.463, 14.454], [7.875, 5.085, 16.842], [1.256, 0.123, 15.433], [5.178, 7.988, 14.778], [6.155, 9.682, 16.042], [0.823, 7.668, 12.899], [-0.353, 9.666, 17.567], [8.732, 6.547, 12.601], [8.555, 8.204, 18.183], [2.351, 6.623, 14.598], [1.966, 6.028, 12.762], [1.999, 8.964, 14.422], [-0.133, 8.516, 15.197], [1.634, 3.072, 15.533], [2.007, 2.713, 17.814], [0.521, 4.825, 15.864]]}, "run_times": ["melt and quench of 2 cells with the learned potential PET-MAD, 64 runs (164 atoms): 3,296 to 5,388 s each on 4 vCPUs (AMD EPYC).", "r²SCAN relaxation, 126 runs (164 atoms): 92 to 1,962 s each on 16 vCPUs (AMD EPYC, Intel Xeon).", "HSE06 single point, 4 runs (164 atoms): 405 to 858 s each on 16 vCPUs (AMD EPYC, Intel Xeon)."]}